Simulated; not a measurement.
{"material": "amorphous Si₇₁K₂₉ oxide", "family": "silicate glasses and oxynitrides", "design": {"base": "Si", "second": "K", "second_percent": 29, "third": null, "third_percent": 0, "fourth": null, "fourth_percent": 0, "nitrogen": 0}, "nominal_atomic_percent": {"K": 11.31, "O": 61.01, "Si": 27.68}, "method": "One cell of this glass, which learned potentials quenched from the melt and DFT then relaxed. One cell's values scatter about the glass's. Springs kept the hot anions from pairing. So fast a quench leaves more disorder than a real glass has, and the composition may really crystallise or unmix. VASP then calculated the cells in r²SCAN+rVV10 at one k-point, without spin. A cell counts as relaxed if no force is over 0.15 eV/Å. A learned potential proposes how the ions follow a strain or a field, and directions in which it slides are pinned. That can leave one cell's modulus a fifth too high. The moduli are Voigt's averages, an upper bound. Neighbours are counted within 1.32 times the cation's usual distance to its three nearest anions, and their means are over the cations. The mean bond length averages each kind of bond's median. The formation energy is from the elements' crystals and molecules, whose runs had their own cutoff and k-meshes, with no correction. The electrons' responses are plain r²SCAN's. The spectrum is of independent electrons on a finer mesh, with the empty bands raised by HSE06's shift. Tauc's line is fitted where α is 30,000 to 200,000 per cm, and no gap is given where it ends well below the cells' lowest transitions. The index is at 633 nm, from ε∞ in a finite field, with that spectrum's dispersion.", "check_against_measurements": {"summary": "Against measurements on dense films and bulk glasses of oxides and oxynitrides, this method's mean error, and its root-mean-square error in a change, were: density 1% low and 5% (45 cases); Young's modulus 18% low and 21% (29 cases); index 1% high and 3% (34 cases); dielectric constant κ 3% low and 37% (76 cases); Tauc gap 13% low and 23% (31 cases, and 1 with no value). Over amorphous materials of all sorts, they were 1% high and 2% for 50 bond lengths, and 1% high and 13% for 53 coordination numbers. No formation energy or thermal conductivity was compared.", "properties": {"density": {"bar": "met", "least_change_taken_as_resolved": "12%"}, "Young's modulus": {"bar": "missed, with an error in a change of 21% (23% among films), against a bar of 11% and 64% for predicting no change", "least_change_taken_as_resolved": "26%"}, "refractive index": {"bar": "missed, with an error in a change of 4.1% among films, against a bar of 3.5% and 19% for predicting no change", "least_change_taken_as_resolved": "7%"}, "dielectric constant κ": {"bar": "missed, with an error in a change of 37% (45% among films), against a bar of 15% and 90% for predicting no change", "least_change_taken_as_resolved": "57%"}, "Tauc gap": {"bar": "missed, with an error in a change of 23%, against a bar of 9% and 39% for predicting no change", "least_change_taken_as_resolved": "26%"}, "mean bond length": {"bar": "missed, with an error in a change of 2.7% among films, against a bar of 2% and 22% for predicting no change", "least_change_taken_as_resolved": "4%"}, "mean coordination number": {"bar": "missed, with an error in a change of 13% (15% among films), against a bar of 10% and 69% for predicting no change", "least_change_taken_as_resolved": "17%"}}}, "atoms_in_the_cell": {"K": 12, "O": 62, "Si": 28}, "density_g_per_cm3": 2.316, "youngs_modulus_gpa": 39.963, "mean_coordination": 4.8, "mean_bond_length_angstrom": 2.193, "formation_energy_ev_per_atom": -2.84, "static_dielectric_constant": 6.47, "refractive_index": 1.485, "tauc_gap_ev": 6.031, "bulk_modulus_gpa": 20.873, "shear_modulus_gpa": 16.921, "electronic_dielectric_constant": 2.178, "hse06_gap_between_levels_at_gamma_ev": 4.802, "failures": [], "structure_from_the_learned_potential": {"cubic_cell_side_angstrom": 11.797, "positions_angstrom": {"K": [[2.608, 9.374, 8.242], [5.206, 6.992, 7.433], [7.105, 1.296, 2.915], [8.884, 6.514, 3.407], [8.12, 1.631, 6.124], [3.206, 0.248, 2.429], [9.97, 11.333, 9.75], [9.722, 3.452, 0.142], [1.841, 1.08, 10.955], [1.03, 9.177, 0.68], [0.744, 0.454, 6.929], [4.848, 4.84, 3.061]], "O": [[0.627, 9.279, 9.759], [1.337, 4.773, 1.246], [5.04, 9.76, 7.44], [4.715, 1.667, 9.712], [9.96, 0.074, 2.036], [7.887, 10.625, 11.506], [6.377, 11.233, 9.389], [9.396, 2.542, 3.947], [8.505, 7.057, 10.64], [2.124, 3.631, 3.506], [5.945, 3.525, 11.137], [9.337, 8.593, 0.744], [5.368, 2.622, 4.595], [11.414, 10.173, 5.504], [5.237, 10.552, 11.738], [4.02, 8.235, 0.384], [1.45, 6.112, 3.581], [0.822, 11.705, 1.402], [6.531, 1.048, 11.473], [0.255, 1.995, 4.461], [9.64, 5.917, 1.02], [5.118, 9.539, 2.407], [2.511, 4.167, 10.636], [11.382, 4.309, 3.345], [2.274, 5.147, 8.026], [6.916, 5.359, 9.498], [9.863, 11.615, 7.107], [2.247, 6.606, 11.401], [7.476, 9.193, 8.378], [1.567, 3.373, 6.174], [4.141, 1.873, 0.568], [6.708, 8.53, 0.653], [6.698, 11.174, 6.632], [0.104, 4.933, 10.714], [3.481, 9.975, 5.573], [4.894, 5.908, 11.323], [11.444, 7.679, 4.592], [2.854, 0.107, 8.488], [0.459, 5.67, 6.076], [4.575, 1.65, 7.028], [9.595, 5.004, 9.453], [5.907, 9.299, 4.908], [11.595, 6.739, 8.766], [11.042, 7.505, 11.11], [9.161, 11.012, 4.546], [8.452, 6.875, 7.962], [8.121, 10.12, 2.347], [3.951, 7.608, 9.524], [10.899, 1.076, 11.483], [2.885, 1.544, 4.933], [11.678, 4.181, 8.139], [6.294, 7.14, 3.341], [2.695, 2.677, 8.552], [10.737, 9.572, 3.015], [4.58, 4.563, 9.058], [9.221, 9.038, 6.408], [4.981, 0.041, 4.965], [10.005, 8.78, 8.931], [2.034, 7.691, 5.685], [1.529, 9.384, 3.814], [11.298, 2.215, 1.972], [3.852, 7.946, 3.91]], "Si": [[6.442, 10.383, 8.014], [4.522, 1.559, 5.387], [2.788, 8.815, 4.741], [11.281, 0.738, 1.191], [5.187, 10.439, 5.844], [10.875, 2.699, 3.466], [1.06, 4.581, 7.093], [11.201, 5.251, 9.277], [5.428, 8.409, 3.621], [3.792, 7.116, 10.986], [3.022, 4.147, 9.084], [1.531, 5.161, 11.479], [9.521, 10.676, 2.992], [5.594, 4.856, 10.308], [8.015, 9.461, 0.854], [9.631, 7.134, 0.054], [5.233, 9.182, 0.835], [1.069, 4.705, 2.841], [8.353, 6.072, 9.392], [8.828, 8.476, 7.876], [6.486, 11.308, 10.999], [3.743, 1.388, 8.422], [1.72, 2.633, 4.738], [0.907, 6.74, 4.987], [11.748, 9.244, 4.227], [9.843, 10.527, 5.985], [5.205, 2.038, 11.232], [11.363, 8.151, 9.635]]}}, "structure_relaxed_by_dft": {"cubic_cell_side_angstrom": 11.724, "positions_angstrom": {"K": [[2.591, 9.273, 8.12], [5.252, 6.95, 7.344], [6.967, 1.275, 2.928], [8.864, 6.422, 3.455], [8.057, 1.699, 6.141], [3.194, 0.192, 2.498], [9.981, 11.247, 9.707], [9.57, 3.4, 0.16], [1.906, 1.114, 10.977], [1.034, 9.119, 0.674], [0.735, 0.472, 6.989], [4.807, 4.745, 2.881]], "O": [[0.661, 9.201, 9.696], [1.307, 4.748, 1.249], [5.027, 9.739, 7.366], [4.629, 1.664, 9.773], [9.856, 0.097, 1.977], [7.864, 10.55, 11.395], [6.387, 11.247, 9.282], [9.282, 2.56, 3.951], [8.468, 6.999, 10.576], [2.1, 3.529, 3.447], [5.951, 3.538, 11.094], [9.281, 8.533, 0.744], [5.279, 2.685, 4.645], [11.35, 10.142, 5.456], [5.209, 10.524, 11.602], [3.937, 8.235, 0.316], [1.482, 6.044, 3.591], [0.816, 11.647, 1.449], [6.555, 1.071, 11.418], [0.211, 1.964, 4.482], [9.586, 5.856, 1.048], [5.069, 9.502, 2.348], [2.487, 4.082, 10.599], [11.302, 4.297, 3.388], [2.216, 5.113, 8.024], [6.835, 5.362, 9.403], [9.787, 11.565, 7.076], [2.197, 6.549, 11.279], [7.438, 9.143, 8.338], [1.594, 3.404, 6.109], [4.241, 1.921, 0.747], [6.636, 8.471, 0.583], [6.728, 11.099, 6.536], [0.067, 4.843, 10.649], [3.493, 9.939, 5.479], [4.829, 5.885, 11.266], [11.374, 7.645, 4.532], [2.853, 0.044, 8.517], [0.412, 5.672, 6.068], [4.586, 1.575, 7.052], [9.489, 4.918, 9.373], [5.909, 9.234, 4.831], [11.502, 6.652, 8.713], [10.997, 7.435, 11.057], [9.089, 10.984, 4.502], [8.409, 6.827, 7.883], [8.026, 10.063, 2.315], [3.933, 7.528, 9.4], [10.879, 1.112, 11.401], [2.844, 1.485, 4.976], [11.567, 4.092, 8.066], [6.297, 7.1, 3.223], [2.659, 2.618, 8.483], [10.654, 9.537, 2.968], [4.54, 4.491, 9.009], [9.164, 8.992, 6.344], [4.997, 0.076, 4.908], [9.963, 8.715, 8.876], [2.033, 7.667, 5.649], [1.531, 9.336, 3.748], [11.202, 2.23, 1.991], [3.85, 7.877, 3.853]], "Si": [[6.436, 10.35, 7.934], [4.486, 1.557, 5.406], [2.79, 8.765, 4.674], [11.209, 0.761, 1.195], [5.2, 10.385, 5.765], [10.77, 2.696, 3.488], [1.028, 4.561, 7.052], [11.099, 5.162, 9.212], [5.417, 8.353, 3.544], [3.731, 7.082, 10.874], [2.981, 4.083, 9.038], [1.494, 5.098, 11.405], [9.43, 10.632, 2.947], [5.543, 4.844, 10.247], [7.949, 9.388, 0.826], [9.586, 7.07, 0.073], [5.174, 9.151, 0.772], [1.061, 4.654, 2.841], [8.289, 6.034, 9.318], [8.787, 8.43, 7.816], [6.484, 11.272, 10.895], [3.726, 1.337, 8.434], [1.695, 2.583, 4.72], [0.901, 6.708, 4.962], [11.675, 9.214, 4.171], [9.773, 10.492, 5.935], [5.22, 2.058, 11.254], [11.318, 8.073, 9.577]]}}, "run_times": ["melt and quench on the learned potential PET-MAD-S 1.6 (with VASP's single points, to correct its pressure), 6 runs (96 to 102 atoms): 4,442 to 5,546 s each on 4 vCPUs (AMD EPYC).", "r²SCAN+rVV10 relaxation in VASP, 6 runs (96 to 102 atoms): 857 to 1,317 s each on 16 vCPUs (AMD EPYC, Intel Xeon).", "r²SCAN response to a field in VASP, 4 runs (96 to 102 atoms): 1,361 to 2,295 s each on 16 vCPUs (AMD EPYC).", "r²SCAN+rVV10 force constants in VASP, 4 runs (96 to 102 atoms): 582 to 847 s each on 16 vCPUs (AMD EPYC, Intel Xeon).", "r²SCAN+rVV10 elastic constants in VASP, 6 runs (96 to 102 atoms): 963 to 1,535 s each on 16 vCPUs (AMD EPYC, Intel Xeon).", "HSE06 levels in VASP, 4 runs (96 to 102 atoms): 131 to 161 s each on 16 vCPUs (AMD EPYC, Intel Xeon).", "r²SCAN optical spectrum in VASP, 4 runs (96 to 102 atoms): 603 to 1,096 s each on 16 vCPUs (AMD EPYC).", "a step, with no result: 4,397 s on 16 vCPUs (AMD EPYC)."]}